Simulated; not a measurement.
{"formula": "LaMnN2", "space_group": "Pmmn", "property": "magnetic ordering temperature, exchange couplings and magnons", "method": {"name": "r²SCAN linear response, with a classical Monte Carlo", "program": "The DFT code and UppASD 6.0.2", "known_error": "On insulators it came within a fifth of the measured ordering temperature for 10 of 16 in our first test, but within a quarter for only 3 of 11 in a second, where it gave 0.5 to 5 times the measured one."}, "notes": ["These values belong to the calculated collinear order, which may well not be the real one, and another order would have others.", "The spins are turned slightly, with all the electrons free to relax, and the energy is mapped on E = −Σ J e·e over pairs of unit vectors, so a positive J favours parallel spins.", "The response is on a k-mesh of 180 points, with 172 empty bands and a smearing of 0.05 eV.", "The model leaves out anisotropy, which can hold a collinear order against a small gain.", "The Curie–Weiss temperature is much rougher than an ordering temperature, and can have the wrong sign where couplings compete.", "A coupling's neighbours are the number of such pairs that an atom of its first site has, on average.", "With the same couplings, quantum spins S would have mean-field and Curie–Weiss temperatures (S + 1)/S times as large as these classical ones.", "For Cr, Mn, Fe and Ni, r²SCAN's couplings are about 1.1 to 1.7 times too strong (judging by Alaei et al., arXiv:2504.15764). Classical spins order too low, which partly hides that in the temperature.", "The remaining notes are on the crystal's structure and ground state.", "r²SCAN can choose the wrong magnetic order, or give one to a crystal that really has none."], "caution": "Some of these results are doubtful; see the notes after them.", "structure": {"origin_choice": 2, "cell": {"a": 3.547, "b": 3.896, "c": 7.774}, "sites": [["La", "2a", 0.25, 0.25, 0.1693], ["Mn", "2a", 0.25, 0.25, 0.5868], ["N", "2a", 0.25, 0.25, 0.8485], ["N", "2b", 0.25, 0.75, 0.5649]], "relaxed_in": "r²SCAN", "starting_structure": "a calculated one, made by putting other elements into a structure from the Materials Project or the Crystallography Open Database and relaxing it with the learned potential PET-OMat"}, "values": {"neel_temperature_K": null, "mean_field_temperature_K": null, "curie_weiss_temperature_K": -965, "model_keeps_the_order": false, "magnon_bandwidth_meV": null, "mean_spins_with_what_they_induce_μB": {"Mn": 3.61}, "chief_couplings": [{"pair": "Mn–Mn", "distance_Å": 2.96, "neighbours": 4, "spins": "half opposed", "J_meV": -25.1}, {"pair": "Mn–Mn", "distance_Å": 3.55, "neighbours": 2, "spins": "opposed", "J_meV": -33.6}, {"pair": "Mn–Mn", "distance_Å": 3.9, "neighbours": 2, "spins": "opposed", "J_meV": -40.0}, {"pair": "Mn–Mn", "distance_Å": 5.27, "neighbours": 2, "spins": "parallel", "J_meV": -2.4}, {"pair": "Mn–Mn", "distance_Å": 5.27, "neighbours": 2, "spins": "parallel", "J_meV": -0.1}, {"pair": "Mn–Mn", "distance_Å": 5.82, "neighbours": 4, "spins": "half opposed", "J_meV": 1.2}, {"pair": "Mn–Mn", "distance_Å": 7.09, "neighbours": 2, "spins": "parallel", "J_meV": 2.1}, {"pair": "Mn–Mn", "distance_Å": 7.77, "neighbours": 2, "spins": "parallel", "J_meV": -1.7}]}, "ground_state": {"method": "r²SCAN", "program": "dft", "energy_above_hull_meV_per_atom": 0, "magnetic_order": "antiferromagnetic"}, "notes_on_the_results": {"notes": ["In this calculation it is an insulator. That is judged on a k-mesh, between whose points so narrow a gap may close.", "All of one atom's couplings add up to: Mn +132 meV. In such a sum each counts as positive where it favours this order. The model fades them out between 7 and 14 Å, and each sum is of the faded ones, though the chief couplings are given whole. Pairs that the crystal's symmetry relates have different couplings in this order, which no Heisenberg model on a rigid lattice would give. The couplings are therefore averaged, and then add up to: Mn +145 meV. In the model, parallel spins lie 197 meV per spin above this order, with the structure held.", "Cooled in UppASD, the model ends in a spiral or canted state, 2.5 meV per spin below this order. That gain is 3.3% of the cooled state's energy. In that state the Mn–Mn pairs at 2.96 Å that are opposed in this order have a mean cosine of +0.94, and the Mn–Mn pairs at 2.96 Å that are parallel in this order have a mean cosine of −0.94. That is for the averaged couplings. With those that were calculated, a small turn lowers this order's energy markedly, so a canted state or another order may lie lower.", "In a classical Monte Carlo (UppASD) the cooled state orders at 306 K, against 581 K in mean field. Since that state isn't the collinear order that was calculated, neither of its temperatures is given as a value. Couplings from small turns may not hold so far from the calculated order, so they suggest only that turning some spins would lower it.", "The remaining notes are on the crystal's structure and ground state.", "Without a U, the gap in r²SCAN of a compound with moments on an open d shell can be several times too narrow."]}, "run_times": {"this_property": ["r²SCAN single point (16 atoms, 72 k-points, spin-polarised, light settings): 10 s on 4 vCPUs (AMD EPYC).", "r²SCAN single point with exchange couplings (16 atoms, 180 k-points, spin-polarised): 12 min on 16 vCPUs (AMD EPYC).", "UppASD, classical Heisenberg Monte Carlo temperature scan with the model's ground state (4 spins and 420 couplings per cell, supercells of some thousands of spins): 55 s on 16 vCPUs (AMD EPYC).", "Together these used 3.4 vCPU-hours."]}}